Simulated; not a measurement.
{"formula": "La2InSn5", "space_group": "Pbam", "property": "Mössbauer parameters", "of": {"nucleus": "119Sn"}, "method": {"name": "r²SCAN", "program": "dft", "known_error": "In our tests its isomer shifts missed 27 measured ones by 0.12 mm/s on average, and its splittings were typically a quarter off, and too large for tin(II)."}, "notes": ["The parameters are for atoms at rest. Velocities are for the γ ray of 23.87 keV. The splitting has the sign of eQVzz, for the excited level's tabulated quadrupole moment Q of −132 mb (Stone, IAEA, INDC(NDS)-0833, 2021). A site's number counts its element's sites in the structure's order.", "The isomer shift is against CaSnO₃ or SnO₂, from the density at the nucleus by a straight line that is fitted to the measured shifts of 27 sites. How well it ranks similar crystals hasn't been tested.", "Spin–orbit coupling is left out, which can move the gradients at and beside In and Sn. In our tests it moved some heavy elements' by next to nothing, and Bi's in Bi₂Se₃ by over half."], "values": {"sites": {"Sn1": {"isomer_shift_mm_per_s": 2.47, "quadrupole_splitting_mm_per_s": -1.49, "Vzz_1e21_V_per_m2": 17.8, "asymmetry": 0.25, "Vzz_axis": "at 46° to its shortest bond (to In)"}, "Sn2": {"isomer_shift_mm_per_s": 2.45, "quadrupole_splitting_mm_per_s": -1.46, "Vzz_1e21_V_per_m2": 17.5, "asymmetry": 0.16, "Vzz_axis": "along c"}, "Sn3": {"isomer_shift_mm_per_s": 2.48, "quadrupole_splitting_mm_per_s": -1.49, "Vzz_1e21_V_per_m2": 18.0, "asymmetry": 0.13, "Vzz_axis": "at 89° to its shortest bond (to La)"}}, "mean_isomer_shift_mm_per_s": 2.46}, "structure": {"cell": {"a": 6.762, "b": 13.558, "c": 4.808}, "sites": [["La", "4g", 0.2412, 0.3721, 0], ["In", "2b", 0, 0, 0.5], ["Sn", "2d", 0, 0.5, 0.5], ["Sn", "4g", 0.2427, 0.122, 0], ["Sn", "4h", 0.0087, 0.7505, 0.5]], "relaxed_in": "r²SCAN", "starting_structure": "a guess, made by putting other elements into another crystal's structure, and relaxing or resizing it with learned potentials"}, "ground_state": {"method": "r²SCAN", "program": "dft", "energy_above_hull_meV_per_atom": 0, "magnetic_order": "none"}, "notes_on_the_results": {"notes": ["By Löwdin's projections, Sn1's valence shell holds 1.50 s and 2.49 p electrons, of which the p orbital along the axis of Vzz holds 0.71 electrons, and the two across it 0.89 each on average; Sn2's valence shell holds 1.50 s and 2.51 p electrons, of which the p orbital along the axis of Vzz holds 0.72 electrons, and the two across it 0.90 each on average; Sn3's valence shell holds 1.51 s and 2.48 p electrons, of which the p orbital along the axis of Vzz holds 0.71 electrons, and the two across it 0.89 each on average. These counts move charge from anions to cations, so they compare only between sites with like neighbours, and to about 0.03 electron. In our tests an imbalance of under 0.2 electron followed the gradient poorly. In a few test crystals an s electron was worth about +3.6 mm/s of shift, and a p electron −0.4."]}, "run_times": {"this_property": ["r²SCAN single point with electric field gradients, 2 runs (16 atoms): 19 s (216 k-points) and 36 s (420 k-points) on 16 vCPUs (AMD EPYC).", "r²SCAN single point (16 atoms, 216 k-points): 31 s on 16 vCPUs (AMD EPYC).", "Together these used 23 vCPU-minutes."]}}